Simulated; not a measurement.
{"formula": "SrF2", "space_group": "Fm-3m", "property": "the optical frequencies, with the atoms that move in each", "method": {"name": "lattice dynamics at Γ, starting from the crystal as relaxed in revPBE+D3", "program": "our DFT code", "run_in": "revPBE+D3", "as_run": ["Our DFT code calculated the vibrations at Γ by perturbation theory in revPBE+D3, for the relaxed crystal."], "in_general": "The harmonic frequencies at the zone centre of the primitive cell are calculated in the ground state's own method and magnetic order, for a metal or an insulator. They leave out the longitudinal shift, anharmonicity and the rest of the zone, so they can't show that a crystal is stable. Against 15 or more crystals' measurements, r²SCAN's and HSE06's highest frequency was typically 2 or 3% off, more if soft. Our DFT code gives the force constants, or VASP the forces on displaced atoms, from which our own scripts take them. The scripts impose the crystal's symmetry and the acoustic sum rule, and find the modes."}, "notes": ["Our DFT code calculated the vibrations at Γ by perturbation theory in revPBE+D3, for the relaxed crystal."], "values": {"lowest_optical_vibration_at_Γ_in_cm⁻¹": 196, "highest_vibration_at_Γ_without_the_longitudinal_shift_in_cm⁻¹": 274}, "structure": {"cell": {"a": 5.859}, "sites": [["Sr", "4a", 0, 0, 0], ["F", "8c", 0.25, 0.25, 0.25]], "relaxed_in": "revPBE+D3", "starting_structure": "a measured one from the Crystallography Open Database"}, "notes_on_the_results": {"notes": ["Optical vibrations at Γ in cm⁻¹, each with the element that has the largest share of its kinetic energy: 196 (×3, 70% F), 274 (×3, 100% F). In a polar crystal these are the transverse frequencies.", "Each element's frequency in cm⁻¹, if one of its atoms moved in every primitive cell, all in step, with the other atoms held, as a root mean square over sites and directions: Sr 108 and F 226. The root mean square of all the frequencies at Γ, with the three acoustic ones as zero, is 195 cm⁻¹."]}, "run_times": {"this_calculation": ["Our DFT code, revPBE+D3 DFPT Γ-point phonons with their ground state (3 atoms, 6×6×6 k-mesh): 3 s on 4 vCPUs (Intel Xeon)."]}}